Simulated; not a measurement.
{"material": "amorphous SiO₂/largely crystalline HfO₂ with an oxide layer of 75% Pm and 25% W", "family": "dipole layers between amorphous silica and largely crystalline hafnia", "design": {"dopant": "W", "codopant": "Pm", "share": 75}, "added_cations_1e14_per_cm2": {"Pm": 5.44, "W": 1.81}, "method": "Learned potentials made this structure. NEP89 quenched the two films, and PET-MAD relaxed them, and then, with every mass set to 25 u, melted the middle of the stack at 5000 K, held it at 3200 K for 4.5 ps, cooled it to 1400 K in 9 ps and then to 100 K, and relaxed it. r²SCAN in our DFT code at 500 eV (PAW, Γ point, dipole correction) then relaxed it for up to 12 steps, towards 0.12 eV/Å. Atoms tagged 0 stayed where the potentials put them, and those tagged 2 moved as one body. The undoped stacks' and crystalline oxides' values were calculated beforehand in our DFT code, with the same PAW files. A threshold shift is the vacuum step of a blank, which is the same stack with a layer of HfO₂, less this stack's. The learned potential is poor for open 4f shells, so it melted La in place of Pm, and only the DFT relaxation tells the two apart. There Pm is trivalent, with its 4f electrons held in the core, so their levels are left out of the gap.", "check_against_measurements": "This method missed its check: for six elements, differences between mean shifts were 0.32 V off, where 0.25 was allowed and predicting no change gives 0.44. That supports a large change's direction, and not its size. The other quantities are unchecked. No measured shift was compared for Pm. No measured shift was compared for W.", "limits": "There is no silicon channel, gate metal or fixed charge, and the layer was put at the interface by hand. The potentials have no explicit long-range electrostatics. PET-MAD's energies favour large dipoles more than r²SCAN's do, so it probably exaggerates differences between layers. The slab's free faces can set its gap. The melt's height is fixed by an assumed volume for each oxide, which the added thickness mostly repeats.", "note": "This is one small glass. Its step scatters from glass to glass by 0.6 to 1.2 V, depending on the layer, so only the mean of many is a prediction. A state's shares are as our DFT code divides it among the atoms, and another division would give other shares.", "caution": "Some of these results are doubtful; see the notes after them.", "zero_of_the_shifts": "The blank only adds HfO₂ to HfO₂, which should shift nothing, yet its vacuum step lies 0.26 ± 0.05 V from that of the stack with no layer, for an unknown cause. So the zero of these shifts is unsure by about that much, and those from the blank were mostly more negative than the measured ones.", "threshold_shift_of_all_cells_V": {"mean": -0.418, "standard_error": 0.075, "cells": 128, "mean_from_the_stack_with_no_layer": -0.153}, "r2SCAN": {"vacuum_step_hafnia_less_silica_eV": -1.784, "slab_gap_eV": 3.328, "highest_filled_state_shares": {"Si": 0.01, "O": 0.95, "Hf": 0.01, "Pm": 0.03, "W": 0.0}, "lowest_empty_state_shares": {"Si": 0.0, "O": 0.41, "Hf": 0.05, "Pm": 0.03, "W": 0.51}, "threshold_shift_V": -0.133, "largest_force_left_eV_per_angstrom": 0.362, "dopants": {"Pm": {"effective_coordination_number": 5.45, "oxygen_bond_angstrom": 2.37, "share_of_its_oxygens_on_Si": 0.21, "share_of_its_oxygens_on_Hf": 0.5}, "W": {"effective_coordination_number": 4.75, "oxygen_bond_angstrom": 1.853, "share_of_its_oxygens_on_Si": 0.0, "share_of_its_oxygens_on_Hf": 0.55}}, "Si_O_Si_bridges": 47, "oxygens_on_one_Si": 3, "O_O_bonds": 0}, "structure_from_the_learned_potentials": {"cell_angstrom": [10.5, 10.5, 29.0], "elements": "Si Si O O Si O Si O O O O O Si O O O Si O O O O Si O O Si O O O O O Si O O O O O O Si O O Si O O O Si O O O O O O Si O Si O O O Si O Si Si O Si Si Si Si Si O Si O Si O O O O Hf O Hf O O Hf O O Hf Hf Hf O Hf Hf O Hf O O O O O O O O Hf Hf O O O Hf Hf O Hf O O O O O Hf O O Hf Hf O O O Hf O O O O O Hf O O O Hf Hf O O O O Hf Hf Hf O O O O Pm O Pm Pm O O Pm O O Pm O O Pm W O O O O O W O O O", "tags": "11101100101010010100111100111001100011101110011100100000011110100000011022212222111112112111122221212221221222112112221111211121112221221121212111111111111111111111111", "positions_angstrom": [[10.375, 7.84, 11.177], [9.903, 4.519, 11.136], [9.686, 7.43, 9.759], [8.092, 8.083, 7.524], [0.152, 2.661, 8.831], [9.221, 7.827, 12.399], [3.524, 4.917, 7.55], [3.116, 3.634, 6.605], [10.199, 1.36, 9.662], [4.098, 6.416, 5.058], [4.205, 3.32, 11.181], [0.769, 2.7, 5.629], [0.478, 0.318, 10.64], [2.774, 8.664, 6.028], [2.64, 6.227, 7.191], [7.578, 1.3, 9.55], [5.498, 5.743, 5.69], [0.186, 3.92, 9.852], [1.29, 6.825, 5.102], [4.812, 10.078, 5.622], [3.57, 8.452, 10.093], [4.272, 4.784, 10.425], [8.291, 5.548, 14.821], [3.982, 0.555, 10.618], [6.309, 0.128, 5.816], [5.06, 5.32, 7.196], [3.875, 8.124, 12.701], [3.562, 5.996, 11.228], [3.388, 4.576, 9.093], [6.863, 2.955, 7.259], [2.055, 2.389, 6.585], [5.242, 2.167, 9.082], [1.734, 10.344, 9.791], [10.346, 6.828, 7.443], [1.585, 2.335, 8.143], [8.13, 5.674, 8.537], [10.106, 1.857, 14.393], [7.479, 0.804, 11.125], [6.094, 1.527, 11.629], [6.619, 6.899, 5.634], [10.02, 1.947, 12.791], [0.744, 1.16, 12.033], [7.208, 7.074, 10.88], [3.594, 10.123, 8.057], [2.75, 7.057, 5.797], [8.295, 4.617, 10.89], [5.831, 5.07, 10.029], [7.396, 9.687, 11.322], [6.418, 1.572, 5.057], [9.166, 7.465, 5.202], [8.618, 1.389, 12.143], [3.431, 10.082, 6.45], [10.021, 4.987, 5.692], [7.791, 7.989, 5.917], [2.642, 0.963, 6.087], [6.151, 4.342, 5.083], [6.517, 0.387, 7.401], [3.122, 7.582, 11.415], [10.174, 9.499, 10.963], [3.271, 9.974, 9.629], [4.852, 1.917, 10.647], [9.66, 3.036, 7.612], [7.342, 5.647, 10.064], [9.029, 7.041, 8.363], [10.364, 6.546, 5.832], [6.956, 3.012, 5.626], [6.589, 1.735, 8.286], [8.534, 3.008, 5.23], [9.867, 3.431, 6.037], [10.119, 3.554, 12.441], [7.641, 8.201, 12.029], [7.341, 9.453, 5.364], [5.825, 7.293, 23.937], [8.217, 9.042, 21.93], [3.017, 0.292, 23.885], [5.191, 3.533, 18.075], [5.496, 2.043, 22.126], [9.634, 0.289, 22.415], [5.824, 0.294, 23.937], [2.968, 9.044, 21.928], [0.137, 7.171, 18.418], [8.995, 0.275, 16.773], [4.174, 9.119, 18.366], [2.674, 1.998, 19.765], [0.114, 3.82, 18.741], [6.968, 9.042, 23.515], [9.272, 2.213, 18.424], [7.861, 2.154, 19.836], [4.383, 7.293, 22.41], [2.035, 7.46, 14.851], [2.785, 8.987, 19.839], [1.577, 3.779, 20.148], [1.514, 5.406, 18.154], [5.496, 5.542, 22.125], [2.967, 2.044, 21.928], [0.575, 0.29, 23.941], [2.967, 5.546, 21.928], [4.07, 0.29, 20.339], [8.265, 3.794, 23.889], [7.882, 5.681, 19.895], [1.72, 5.54, 23.515], [5.824, 3.794, 23.939], [0.245, 9.042, 22.127], [6.776, 7.354, 19.997], [6.97, 5.542, 23.516], [1.72, 2.041, 23.515], [9.37, 5.474, 18.515], [6.969, 2.042, 23.516], [0.575, 3.791, 23.943], [3.015, 3.793, 23.884], [6.806, 3.98, 19.583], [1.59, 0.135, 19.575], [8.217, 2.044, 21.931], [5.454, 7.455, 18.288], [9.618, 8.952, 18.38], [3.017, 7.293, 23.886], [9.632, 7.29, 22.416], [4.384, 3.794, 22.411], [4.104, 7.275, 20.229], [9.295, 3.783, 20.361], [7.286, 6.47, 17.641], [2.871, 5.509, 19.794], [0.245, 5.541, 22.129], [5.007, 7.499, 16.294], [1.64, 8.179, 17.321], [9.354, 7.298, 20.264], [0.244, 2.041, 22.13], [5.418, 0.25, 18.754], [4.086, 3.703, 20.052], [1.597, 7.33, 19.866], [0.576, 7.291, 23.94], [1.721, 9.04, 23.514], [9.632, 3.79, 22.416], [9.334, 0.308, 20.204], [8.266, 7.293, 23.89], [8.266, 0.291, 23.888], [6.817, 0.321, 20.174], [8.087, 9.065, 19.827], [4.384, 0.294, 22.412], [10.376, 0.467, 18.296], [5.495, 9.044, 22.125], [9.701, 3.967, 16.575], [8.217, 5.545, 21.93], [10.395, 9.039, 14.866], [3.16, 5.813, 16.18], [6.551, 1.854, 18.102], [0.146, 6.07, 14.057], [4.944, 9.048, 14.382], [1.491, 7.801, 11.559], [3.959, 3.644, 16.475], [1.804, 2.335, 15.686], [9.756, 6.803, 16.464], [4.044, 1.769, 18.287], [8.125, 8.816, 15.996], [2.732, 10.158, 14.858], [6.946, 4.083, 16.754], [7.919, 1.878, 15.786], [8.4, 5.269, 16.563], [4.42, 5.597, 18.318], [1.308, 2.291, 18.069], [6.693, 0.007, 15.316], [1.121, 0.132, 16.719], [1.595, 4.511, 14.969], [1.485, 9.095, 15.638], [6.923, 8.185, 13.466], [6.765, 9.194, 18.159], [0.02, 5.909, 11.644]]}, "structure_after_r2SCAN": {"cell_angstrom": [10.5, 10.5, 29.0], "elements": "Si Si O O Si O Si O O O O O Si O O O Si O O O O Si O O Si O O O O O Si O O O O O O Si O O Si O O O Si O O O O O O Si O Si O O O Si O Si Si O Si Si Si Si Si O Si O Si O O O O Hf O Hf O O Hf O O Hf Hf Hf O Hf Hf O Hf O O O O O O O O Hf Hf O O O Hf Hf O Hf O O O O O Hf O O Hf Hf O O O Hf O O O O O Hf O O O Hf Hf O O O O Hf Hf Hf O O O O Pm O Pm Pm O O Pm O O Pm O O Pm W O O O O O W O O O", "tags": "11101100101010010100111100111001100011101110011100100000011110100000011022212222111112112111122221212221221222112112221111211121112221221121212111111111111111111111111", "positions_angstrom": [[10.329, 7.802, 11.182], [9.804, 4.507, 11.06], [9.632, 7.539, 9.734], [8.092, 8.083, 7.524], [0.135, 2.593, 8.81], [9.082, 7.778, 12.322], [3.524, 4.917, 7.55], [3.116, 3.634, 6.605], [10.189, 1.231, 9.548], [4.098, 6.416, 5.058], [4.18, 3.232, 11.173], [0.769, 2.7, 5.629], [0.48, 0.264, 10.593], [2.774, 8.664, 6.028], [2.64, 6.227, 7.191], [7.618, 1.405, 9.521], [5.498, 5.743, 5.69], [0.133, 3.826, 9.863], [1.29, 6.825, 5.102], [4.812, 10.078, 5.622], [3.619, 8.38, 10.106], [4.233, 4.678, 10.384], [7.695, 5.776, 14.166], [3.95, 0.477, 10.626], [6.309, 0.128, 5.816], [5.06, 5.32, 7.196], [3.71, 7.814, 12.74], [3.486, 5.862, 11.171], [3.351, 4.48, 9.059], [6.863, 2.955, 7.259], [2.055, 2.389, 6.585], [5.21, 2.096, 9.062], [1.718, 10.214, 9.763], [10.346, 6.828, 7.443], [1.585, 2.335, 8.143], [8.13, 5.674, 8.537], [10.176, 1.851, 14.258], [7.494, 0.801, 11.042], [6.088, 1.46, 11.574], [6.619, 6.899, 5.634], [10.015, 1.958, 12.685], [0.758, 1.272, 11.874], [7.091, 7.066, 10.759], [3.594, 10.123, 8.057], [2.75, 7.057, 5.797], [8.199, 4.592, 10.836], [5.776, 4.995, 9.978], [7.435, 9.679, 11.058], [6.418, 1.572, 5.057], [9.166, 7.465, 5.202], [8.592, 1.349, 12.126], [3.431, 10.082, 6.45], [10.021, 4.987, 5.692], [7.791, 7.989, 5.917], [2.642, 0.963, 6.087], [6.151, 4.342, 5.083], [6.517, 0.387, 7.401], [3.053, 7.442, 11.348], [10.21, 9.495, 11.123], [3.264, 9.887, 9.616], [4.823, 1.836, 10.617], [9.66, 3.036, 7.612], [7.264, 5.621, 9.996], [9.029, 7.041, 8.363], [10.364, 6.546, 5.832], [6.956, 3.012, 5.626], [6.589, 1.735, 8.286], [8.534, 3.008, 5.23], [9.867, 3.431, 6.037], [9.957, 3.579, 12.397], [7.568, 8.222, 11.838], [7.341, 9.453, 5.364], [5.395, 7.308, 23.141], [7.788, 9.057, 21.134], [2.588, 0.307, 23.089], [4.829, 3.521, 17.378], [5.066, 2.058, 21.33], [9.204, 0.304, 21.619], [5.395, 0.308, 23.142], [2.538, 9.059, 21.132], [-0.281, 7.187, 17.758], [8.786, 0.285, 16.045], [3.785, 9.162, 17.555], [2.288, 1.999, 19.011], [-0.26, 3.874, 17.95], [6.539, 9.057, 22.719], [8.865, 2.299, 17.542], [7.508, 2.161, 19.048], [3.953, 7.308, 21.615], [1.51, 7.288, 14.68], [2.287, 8.974, 18.949], [1.171, 3.817, 19.379], [1.062, 5.461, 17.382], [5.066, 5.557, 21.329], [2.537, 2.059, 21.132], [0.146, 0.304, 23.145], [2.537, 5.561, 21.132], [3.683, 0.316, 19.525], [7.836, 3.809, 23.093], [7.436, 5.707, 19.117], [1.291, 5.555, 22.72], [5.395, 3.809, 23.143], [-0.184, 9.056, 21.332], [6.342, 7.403, 19.314], [6.54, 5.557, 22.72], [1.29, 2.056, 22.719], [8.927, 5.462, 17.75], [6.54, 2.057, 22.72], [0.145, 3.806, 23.147], [2.586, 3.808, 23.088], [6.403, 3.975, 18.858], [1.174, 0.204, 18.955], [7.787, 2.059, 21.135], [5.016, 7.471, 17.629], [9.229, 8.994, 17.692], [2.587, 7.308, 23.091], [9.203, 7.305, 21.62], [3.954, 3.809, 21.615], [3.674, 7.304, 19.377], [8.916, 3.759, 19.567], [6.788, 6.39, 17.078], [2.412, 5.536, 18.976], [-0.185, 5.556, 21.333], [4.706, 7.504, 15.61], [1.304, 8.354, 17.005], [8.915, 7.287, 19.485], [-0.185, 2.056, 21.334], [5.035, 0.253, 17.947], [3.689, 3.699, 19.264], [1.148, 7.266, 19.264], [0.147, 7.306, 23.144], [1.292, 9.054, 22.718], [9.203, 3.805, 21.62], [8.91, 0.413, 19.41], [7.836, 7.308, 23.094], [7.836, 0.306, 23.092], [6.414, 0.319, 19.384], [7.656, 9.088, 19.042], [3.955, 0.309, 21.616], [10.025, 0.521, 17.58], [5.065, 9.058, 21.329], [9.282, 4.191, 15.649], [7.787, 5.56, 21.134], [10.204, 9.231, 14.356], [3.2, 5.706, 15.2], [6.188, 1.876, 17.367], [-0.152, 5.717, 13.954], [4.763, 9.176, 14.086], [1.453, 7.71, 11.394], [3.861, 3.563, 15.624], [1.869, 2.206, 15.193], [9.26, 6.939, 15.811], [3.621, 1.768, 17.455], [7.961, 8.92, 15.295], [2.536, 10.053, 14.298], [6.572, 4.046, 16.024], [7.669, 1.942, 15.27], [7.868, 5.362, 15.85], [3.963, 5.581, 17.476], [0.938, 2.329, 17.345], [6.33, 0.194, 14.887], [1.005, 0.135, 16.212], [1.514, 4.342, 14.471], [1.245, 9.101, 15.152], [6.771, 8.392, 13.226], [6.388, 9.158, 17.386], [-0.099, 5.902, 11.573]]}, "notes_on_the_results": {"known_limit": "Where our DFT code holds a lanthanide's 4f shell in the core, it uses pslibrary's PAW files with an added f projector. That projector was set by agreement with VASP, so a repeat in VASP isn't wholly independent. "}, "run_times": ["melt and quench of 2 cells with the learned potential PET-MAD, 64 runs (167 atoms): 3,200 to 5,192 s each on 4 vCPUs (AMD EPYC, Intel Xeon).", "r²SCAN relaxation in our DFT code, 128 runs (167 atoms): 168 to 844 s each on 16 vCPUs (AMD EPYC, Intel Xeon).", "HSE06 single point in our DFT code, 4 runs (167 atoms): 476 to 1,114 s each on 16 vCPUs (AMD EPYC, Intel Xeon)."]}